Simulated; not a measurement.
{"formula": "Er2V2O7", "space_group": "Fd-3m", "property": "surface energy and band edges", "of": {"face": "(3 3 1)", "terminations": ["O, with O at 0.10 Å, 2 Er (out of Er3VO4) at 0.38 Å and O at 0.67 Å beneath it as cut", "ErVO4 (out of Er3VO4), with 2 O at 0.56 Å beneath it as cut"]}, "method": {"name": "r²SCAN+U (U = 1 eV on V) on a slab", "program": "our DFT code"}, "notes": ["The cut isn't flat, but goes round some atoms.", "The cut breaks 11.2 Er–O (2.15 to 2.43 Å) and 8.4 V–O (1.93 Å) bonds per nm², for the two new faces together.", "The slab's two sides differ, so its energy and stress are their means, and any pair of numbers is in the order of the terminations.", "With a U, the d or f electrons at a face may have several states, and no other was sought.", "The slab is bare and stoichiometric. A learned potential (PET-OMat) chose its cut.", "The remaining notes are on the crystal's structure and ground state.", "Er is calculated as trivalent, with its 4f electrons held in the core, so their moment and levels are left out. Its PAW file is pslibrary's, regenerated with an added f projector that was set by agreement with VASP.", "r²SCAN+U can choose the wrong magnetic order, or give one to a crystal that really has none.", "A U can give moments to a compound with one d electron that really has none, as it does the metal SrVO₃, and VO₂, whose ions really pair."], "caution": "Some of these results are doubtful; see the notes after them.", "values": {"mean_surface_energy_J_per_m2": null, "ionisation_energy_eV": null, "electron_affinity_eV": null}, "structure": {"origin_choice": 2, "cell": {"a": 9.935}, "sites": [["Er", "16c", 0, 0, 0], ["V", "16d", 0.5, 0.5, 0.5], ["O", "8a", 0.125, 0.125, 0.125], ["O", "48f", 0.4184, 0.125, 0.125]], "relaxed_in": "r²SCAN+U (U = 1 eV on V)", "starting_structure": "a calculated one from the Materials Project", "slab": {"atoms": 176, "thickness_A": 18.2, "surface_cell": {"a": 7.03, "b": 15.71, "gamma": 77.1}}}, "ground_state": {"method": "r²SCAN+U", "program": "our DFT code", "energy_above_hull_meV_per_atom": 37, "magnetic_order_without_4f_moments": "ferromagnetic"}, "notes_on_the_results": {"notes": ["Those differ slightly, which adds to the error of any difference between the runs, and can by itself fail a check.", "As cut, the slab has an electric field inside, from a polar cut or from charge that passes between its sides, and it wasn't relaxed. Another termination of this face needn't have one. Such a field tilts a slab's levels, and makes its energy depend on its thickness. Its electrons may also have filled other orbitals than the crystal's, which can itself give a field. So its figures are unreliable, and none is given as a value.", "The remaining notes are on the crystal's structure and ground state.", "Learned potentials relaxed some other structures of this formula and put them higher, and DFT didn't calculate them, so one may still be lower."], "on_the_method": {"known_error": "None applies, since it gives no value."}}, "run_times": {"this_property": ["The learned potential PET-OMat, first guess at the structure, which DFT may not use (22 atoms): 8 s on 4 vCPUs (Intel Xeon).", "The learned potential PET-OMat, screening and relaxations of candidate slabs, 5 runs: from 10 s (at most 96 atoms) to 7.3 min (at most 200 atoms, 4 faces) on 16 vCPUs, summing to 16 min.", "Our DFT code, r²SCAN+U single point, 4 runs (spin-polarised, cell with vacuum): from 8.5 min (132 atoms, 12 k-points) to 2.3 h (176 atoms, 32 k-points) on 32 vCPUs, summing to 3.2 h.", "Our DFT code, r²SCAN+U single point, 8 runs (spin-polarised): from 17 s (44 atoms, 72 k-points) to 36 min (176 atoms, 8 k-points, cell with vacuum) on 16 vCPUs, summing to 1.8 h.", "Our DFT code, r²SCAN+U single point, 2 runs (22 atoms, 120 k-points, spin-polarised): 97 s to 2.2 min each on 4 vCPUs (Intel Xeon).", "Our DFT code, r²SCAN+U single point, unfinished (132 atoms, 40 k-points, spin-polarised, cell with vacuum): 80 min on 32 vCPUs (Intel Xeon).", "Our DFT code, r²SCAN+U single point, with its SCF unconverged (110 atoms, 12 k-points, spin-polarised, cell with vacuum): 50 min on 32 vCPUs (Intel Xeon).", "Our DFT code, r²SCAN+U single point, out of memory (110 atoms, 12 k-points, spin-polarised, cell with vacuum): 17 s on 16 vCPUs (Intel Xeon).", "Our DFT code, r²SCAN+U single point, out of memory (176 atoms, 32 k-points, spin-polarised, cell with vacuum): 14 s on 32 vCPUs (Intel Xeon).", "Our DFT code, r²SCAN+U single point (110 atoms, 12 k-points, spin-polarised, cell with vacuum): 27 min on 32 vCPUs (Intel Xeon).", "Our DFT code, r²SCAN+U relaxation in a fixed cell, 4 runs (spin-polarised): from 2.9 min (22 atoms, 120 k-points, 6 steps) to 30 min (110 atoms, 24 k-points, cell with vacuum, 7 steps) on 16 vCPUs, summing to 78 min.", "Our DFT code, r²SCAN+U single point with band energies (110 atoms, 48 k-points, bands at 17 k-points, spin-polarised, cell with vacuum): 29 min on 16 vCPUs (Intel Xeon).", "Our DFT code, r²SCAN+U single point with band energies, 2 runs (22 atoms, bands at 1 k-point, spin-polarised): 25 s (3×3×3 k-mesh) and 32 s (4×4×4 k-mesh) on 4 vCPUs (Intel Xeon).", "Our DFT code, HSE06 single point with band energies (22 atoms, 3×3×3 k-mesh, bands at 2 k-points, spin-polarised): 2.0 min on 16 vCPUs (Intel Xeon).", "Together these used 249 vCPU-hours.", "These runs were for 5 cuts of its faces together."]}}